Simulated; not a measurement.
{"formula": "Tl2In2CrCl6", "space_group": "C2/m", "property": "magnetic ground state among collinear orders", "method": {"name": "r²SCAN+U+rVV10 (U = 1 eV on Cr)", "program": "dft", "known_error": "On oxides and halides with a U in our tests, it told rightly whether a magnet has a net moment or is an antiferromagnet in 158 of 184, missed measured ordered moments by 0.3 μB on average, and gave an order to 10 of 11 that really have none. Its competing phases and elements may have used any of our builds. Put on one zero, their energies agreed within 0.13 meV per atom in nine of ten, but about one magnetic run in fifty ended in another state."}, "notes": ["The moments are spins alone, and a site's is that within a sphere whose radius is about 0.4 of its atom's shortest bond.", "The values with spin–orbit coupling rest on a further run, with no atom moved and the spins started along c. All the others leave it out.", "In our tests on five chlorides and bromides, the gap in r²SCAN with a U was up to 1.5 eV too narrow."], "caution": "Some of these results are doubtful; see the notes after them.", "values": {"magnetic_order": "antiferromagnetic", "kind_of_order_is_decided_in_this_method": true, "net_moment_μB_per_formula_unit": 0.0, "site_moments_μB": {"Cr": [3.45, -3.45]}, "with_spin_orbit": {"sizes_of_spin_moments_μB": {"Cr": 3.45}}, "without_it_on_the_same_k_points": {"sizes_of_spin_moments_μB": {"Cr": 3.45}}, "list_of_orders": [{"order": "the ground state's order (spins opposed in half of the Cr–Cr pairs at 7.13 Å and none at 7.19 Å)", "energy_meV_per_magnetic_atom": -0.9}, {"order": "spins opposed in none of the Cr–Cr pairs at 7.13 Å and all at 7.19 Å", "energy_meV_per_magnetic_atom": -0.7}, {"order": "spins opposed in all of the Cr–Cr pairs at 7.13 Å and all at 7.19 Å", "energy_meV_per_magnetic_atom": -0.7}, {"order": "parallel spins", "energy_meV_per_magnetic_atom": 0}]}, "structure": {"cell": {"a": 8.231, "b": 11.634, "c": 7.193, "beta": 105.12}, "sites": [["Tl", "4g", 0, 0.2057, 0], ["In", "4h", 0, 0.3544, 0.5], ["Cr", "2c", 0, 0, 0.5], ["Cl", "4i", 0.1524, 0, 0.2563], ["Cl", "8j", 0.1979, 0.1574, 0.6923]], "relaxed_in": "r²SCAN+U+rVV10 (U = 1 eV on Cr)", "starting_structure": "a calculated one from the Alexandria database"}, "ground_state": {"method": "r²SCAN+U+rVV10", "program": "dft", "energy_above_hull_meV_per_atom": 73}, "notes_on_the_results": {"notes": ["By their coarse meshes of k-points, the list's energies can be several meV off.", "Spins are opposed in half of the Cr–Cr pairs at 7.13 Å and in none at 7.19 Å. The spins form alternating (110) layers, 6.6 Å apart. With its spins parallel, the net moment is 4.00 μB per formula unit, which counts the spin outside the spheres too. The spins lie 7.1 Å or more apart and hardly couple, so they would be paramagnetic at all but the lowest temperatures.", "This is the lowest state found from six collinear starts. The list's distances and energies, per Cr, are from rougher runs with fewer k-points, on the structure relaxed from parallel spins. With the full k-points, and relaxed only where that promised a gain, this state lies 0.9 meV per Cr below parallel spins. Relaxing this order promised next to no gain, so its structure is the one to which the parallel start relaxed. The list leaves out further states, from +0.1 up.", "The electrons with a U may settle in several states, and this is the lowest that a search found in this cell."]}}